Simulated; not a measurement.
{"material": "PtTe on β-Ga₂O₃(001)", "family": "contacts to zinc oxide and gallium oxide", "design": {"semiconductor": "beta-Ga2O3", "face": "(001)", "contact": "PtTe"}, "name": "PtTe on β-Ga₂O₃(001)", "semiconductor": "beta-Ga2O3", "semiconductor_face": "(001)", "contact": "PtTe", "contact_structure": "relaxed from COD 8104022", "contact_space_group": "R-3m", "spin": "none, so any magnetic order is left out", "terminating_element": null, "segregated_element": null, "method": "Periodic cells of alternating semiconductor and contact, each with two interfaces and its own orientation of the contact, which takes the strain. The learned potential PET-MAD chose each cell's endings and arrangement. The DFT code then relaxed all but the semiconductor's middle in r²SCAN (PAW, 480 eV). A barrier joins r²SCAN's Fermi level to the bulk's HSE06 band edges through the electrostatic potential in that middle. It and the interface energy are means of the cell's two interfaces. The interface energy is against the bulk semiconductor and the strained contact, whose strain energy is the learned potential's, at the chemical potentials given, which are in the middle of any range that is left free, and against the pure element for any added atoms. That with no reservoir has each cell at the potentials that favour it least, of those that the two crystals allow. A relaxation has settled once its forces are under 0.12 eV/Å and the next step promises under 0.03 eV, or once they are under 0.35 eV/Å and two steps have gained under 0.03 eV.", "check_against_measurements": {"summary": "This method failed its comparison with measurements on such contacts. Against published electron barriers of 28 contacts on ZnO and β-Ga₂O₃, it was 0.57 eV off (root mean square), and 0.28 eV too low on average. The difference between two contacts was 0.75 eV off, which is worse than the 0.25 eV of predicting none, as it makes barriers vary with the metal far more than measured ones do. Compounds and interface energies are unchecked. That comparison came before the search was made to favour stoichiometric faces, and a rerun of most of its cases was still worse than predicting none. The calculated gaps of ZnO and β-Ga₂O₃ are only 2.50 and 4.19 eV, against a measured 3.35 (as quoted in Allen's thesis, University of Canterbury, 2008) and 4.88 (as quoted by Mock et al., Physical Review B 96, 245205, 2017), so hole barriers are probably too low. So these values are this method's, and aren't known to be a real contact's.", "properties": {}}, "notes": ["every interface is clean and at 0 K; the search lets the outer 3 to 4 Å of each crystal mix, which for a reactive metal can take up most or all of the contact, as that may be only 11 Å thick", "the search is short and can miss the lowest arrangement, and the barriers have no image lowering or band bending", "the k-mesh is shifted to leave out the zone's centre, so states at a band's very edge aren't sampled; a negative barrier means that the Fermi level lies in the band, and its size is rough", "in choosing the cells, any more or less O than a stoichiometric face has was priced at whichever end of the semiconductor's range of chemical potentials favours it least"], "caution": "Some of these results are doubtful; see the notes after them.", "electron_barrier_eV": 1.44, "hole_barrier_eV": 2.75, "hse06_band_gap_eV": 4.19, "interface_energy_J_per_m2": 1.61, "interface_energy_with_no_reservoir_J_per_m2": 1.74, "values_are": "means over the cells", "cells_without_a_result": 0, "barrier_standard_error_eV": 0.19, "barrier_standard_error_is": "from the 0.27 eV by which such a contact's cells usually scatter", "chemical_potentials_against_the_elements_eV": {"Ga": -2.61, "O": -1.74, "Pt": -0.38, "Te": -0.38}, "cells": [{"contact_face": "(10-11)", "contact_strains_percent": [5.1, -4.4], "area_angstrom2": 55.9, "formula": "Ga48O72Pt16Te20", "electron_barrier_eV": 1.43, "hole_barrier_eV": 2.76, "interface_energy_J_per_m2": 1.56, "k_mesh": [4, 4, 1], "largest_force_eV_per_angstrom": 0.085, "relaxation_settled": true, "thickest_mixed_layer_angstrom": 0.0, "contact_atoms": 36, "contact_atoms_over_3.6_angstrom_from_the_semiconductors": 24, "structure_from_the_learned_potential": {"lattice_angstrom": [[4.557, 6.128, 0.0], [-4.557, 6.128, 0.0], [-0.751, 4.837, 39.242]], "species": ["Pt", "Pt", "Pt", "Te", "Te", "Te", "Pt", "Te", "O", "O", "O", "Ga", "Ga", "Ga", "O", "O", "O", "Ga", "Ga", "Ga", "O", "O", "O", "O", "O", "O", "Ga", "Ga", "Ga", "O", "O", "O", "Ga", "Ga", "Ga", "O", "O", "O", "O", "O", "O", "Ga", "Ga", "Ga", "O", "O", "O", "Ga", "Ga", "Ga", "O", "O", "O", "O", "O", "O", "Ga", "Ga", "Ga", "O", "O", "O", "Ga", "Ga", "Ga", "O", "O", "O", "O", "O", "O", "Ga", "Ga", "Ga", "O", "O", "O", "Ga", "Ga", "Ga", "O", "O", "O", "O", "O", "O", "Ga", "Ga", "Ga", "O", "O", "O", "Ga", "Ga", "Ga", "O", "O", "O", "O", "O", "O", "Ga", "Ga", "Ga", "O", "O", "O", "Ga", "Ga", "Ga", "O", "O", "O", "O", "O", "O", "Ga", "Ga", "Ga", "O", "O", "O", "Ga", "Ga", "Ga", "O", "O", "O", "Te", "Pt", "Te", "Te", "Te", "Pt", "Pt", "Pt", "Te", "Te", "Te", "Te", "Pt", "Pt", "Pt", "Pt", "Te", "Te", "Te", "Te", "Pt", "Pt", "Pt", "Pt", "Te", "Te", "Te", "Te"], "cartesian_positions_angstrom": [[-0.318, 11.422, -15.086], [1.937, 8.631, -14.926], [1.838, 6.084, -13.947], [1.763, 3.632, -12.795], [-0.153, 7.122, -12.662], [-2.031, 4.023, -12.67], [-0.091, 9.858, -12.59], [3.973, 6.346, -12.467], [0.005, 6.345, -10.785], [-3.084, 6.253, -10.637], [3.106, 6.231, -10.637], [1.512, 3.362, -10.172], [-0.017, 9.519, -10.162], [-1.561, 3.35, -10.144], [-0.022, 2.391, -9.922], [-1.532, 8.508, -9.819], [1.491, 8.482, -9.826], [-1.591, 6.584, -9.564], [1.518, 6.602, -9.498], [0.065, 0.462, -9.435], [1.501, 4.72, -8.893], [-1.502, 4.697, -8.858], [-0.007, 10.79, -8.792], [-0.011, 6.744, -8.148], [3.043, 6.749, -8.112], [-3.043, 6.745, -8.046], [-0.009, 4.857, -7.434], [3.047, 4.848, -7.41], [-3.043, 4.847, -7.396], [-0.0, 2.942, -7.137], [1.521, 9.064, -7.102], [-1.521, 9.074, -7.094], [-0.004, 8.069, -6.812], [3.041, 8.08, -6.79], [-3.039, 8.095, -6.771], [-1.514, 5.204, -6.269], [-0.003, 11.351, -6.255], [1.515, 5.203, -6.282], [3.04, 7.606, -5.029], [-0.0, 7.605, -5.039], [-3.04, 7.609, -5.018], [-1.519, 4.751, -4.484], [0.0, 10.878, -4.484], [1.519, 4.751, -4.484], [-1.519, 9.885, -4.196], [0.0, 3.757, -4.196], [1.519, 9.885, -4.196], [-1.519, 7.976, -3.866], [0.0, 1.848, -3.866], [1.519, 7.976, -3.866], [-1.519, 6.085, -3.178], [0.0, 12.213, -3.178], [1.519, 6.085, -3.178], [3.038, 8.141, -2.462], [0.0, 8.141, -2.462], [-3.038, 8.141, -2.462], [3.038, 6.251, -1.775], [0.0, 6.251, -1.775], [-3.038, 6.251, -1.775], [3.038, 4.341, -1.445], [0.0, 4.341, -1.445], [-3.038, 4.341, -1.445], [-1.519, 3.348, -1.156], [0.0, 9.476, -1.156], [1.519, 3.348, -1.156], [-1.519, 6.604, -0.616], [0.0, 0.476, -0.616], [1.519, 6.604, -0.616], [-1.519, 2.88, 0.616], [0.0, 9.008, 0.616], [1.519, 2.88, 0.616], [-1.519, 6.136, 1.156], [0.0, 0.008, 1.156], [1.519, 6.136, 1.156], [3.038, 5.143, 1.445], [0.0, 5.143, 1.445], [-3.038, 5.143, 1.445], [-1.519, 9.361, 1.775], [0.0, 3.233, 1.775], [1.519, 9.361, 1.775], [-1.519, 7.471, 2.462], [0.0, 1.343, 2.462], [1.519, 7.471, 2.462], [-1.519, 3.399, 3.178], [0.0, 9.527, 3.178], [1.519, 3.399, 3.178], [3.038, 7.636, 3.866], [0.0, 7.636, 3.866], [-3.038, 7.636, 3.866], [3.038, 5.727, 4.196], [0.0, 5.727, 4.196], [-3.038, 5.727, 4.196], [-1.519, 4.734, 4.484], [0.0, 10.861, 4.484], [1.519, 4.734, 4.484], [-1.519, 8.008, 5.04], [-0.002, 1.879, 5.03], [1.521, 8.005, 5.018], [-1.517, 4.262, 6.256], [-0.005, 10.41, 6.27], [1.523, 4.283, 6.282], [1.52, 7.516, 6.77], [-0.002, 1.404, 6.79], [-1.514, 7.544, 6.813], [0.002, 6.538, 7.094], [-3.039, 6.548, 7.101], [3.04, 6.542, 7.136], [-3.036, 4.637, 7.396], [-0.01, 4.636, 7.41], [3.046, 4.627, 7.434], [1.522, 8.867, 8.044], [-0.006, 2.736, 8.11], [-1.509, 8.869, 8.148], [-1.513, 4.822, 8.792], [-0.02, 10.916, 8.858], [1.536, 4.766, 8.894], [-1.586, 2.895, 9.434], [1.517, 2.883, 9.5], [0.07, 9.028, 9.564], [-3.012, 7.131, 9.826], [0.012, 7.104, 9.818], [3.061, 7.095, 9.922], [-4.516, 6.134, 10.143], [-1.504, 6.095, 10.159], [1.527, 6.124, 10.17], [-0.069, 3.252, 10.636], [1.563, 9.362, 10.638], [-1.524, 9.272, 10.782], [-0.94, 3.138, 12.467], [-1.427, 5.749, 12.583], [0.513, 11.585, 12.67], [-1.368, 8.491, 12.658], [1.277, 5.847, 12.793], [1.196, 3.396, 13.942], [-3.471, 6.982, 14.936], [-1.215, 4.177, 15.078], [0.956, 10.721, 16.065], [3.368, 7.811, 15.849], [-0.664, 6.808, 15.798], [2.063, 4.07, 16.402], [-0.236, 4.776, 17.516], [-2.548, 7.76, 17.381], [-0.456, 2.224, 18.344], [-2.753, 5.272, 18.437], [4.062, 5.986, 19.453], [1.772, 8.944, 19.352], [-1.796, 8.338, 19.787], [0.494, 5.378, 19.883], [-1.834, 5.97, 20.894], [0.462, 2.924, 20.802], [-2.059, 3.418, 21.72], [-4.298, 6.562, 21.862], [2.92, 7.51, 23.42], [0.205, 10.255, 22.844], [1.32, 3.595, 23.173], [-1.104, 6.499, 23.389]]}, "structure_relaxed_in_r2scan": {"lattice_angstrom": [[4.557, 6.128, 0.0], [-4.557, 6.128, 0.0], [-0.559, 4.767, 39.133]], "species": ["Pt", "Pt", "Pt", "Te", "Te", "Te", "Pt", "Te", "O", "O", "O", "Ga", "Ga", "Ga", "O", "O", "O", "Ga", "Ga", "Ga", "O", "O", "O", "O", "O", "O", "Ga", "Ga", "Ga", "O", "O", "O", "Ga", "Ga", "Ga", "O", "O", "O", "O", "O", "O", "Ga", "Ga", "Ga", "O", "O", "O", "Ga", "Ga", "Ga", "O", "O", "O", "O", "O", "O", "Ga", "Ga", "Ga", "O", "O", "O", "Ga", "Ga", "Ga", "O", "O", "O", "O", "O", "O", "Ga", "Ga", "Ga", "O", "O", "O", "Ga", "Ga", "Ga", "O", "O", "O", "O", "O", "O", "Ga", "Ga", "Ga", "O", "O", "O", "Ga", "Ga", "Ga", "O", "O", "O", "O", "O", "O", "Ga", "Ga", "Ga", "O", "O", "O", "Ga", "Ga", "Ga", "O", "O", "O", "O", "O", "O", "Ga", "Ga", "Ga", "O", "O", "O", "Ga", "Ga", "Ga", "O", "O", "O", "Te", "Pt", "Te", "Te", "Te", "Pt", "Pt", "Pt", "Te", "Te", "Te", "Te", "Pt", "Pt", "Pt", "Pt", "Te", "Te", "Te", "Te", "Pt", "Pt", "Pt", "Pt", "Te", "Te", "Te", "Te"], "cartesian_positions_angstrom": [[-0.44, 11.487, -15.082], [1.862, 8.703, -14.833], [1.73, 6.093, -13.932], [1.76, 3.609, -12.792], [-0.231, 7.142, -12.626], [-2.099, 4.127, -12.631], [-0.121, 9.879, -12.618], [3.862, 6.384, -12.498], [0.009, 6.37, -10.768], [-3.04, 6.261, -10.61], [3.114, 6.224, -10.622], [1.523, 3.364, -10.188], [-0.002, 9.524, -10.176], [-1.548, 3.353, -10.148], [-0.013, 2.39, -9.895], [-1.518, 8.522, -9.795], [1.505, 8.483, -9.814], [-1.568, 6.599, -9.535], [1.532, 6.603, -9.503], [0.088, 0.462, -9.448], [1.506, 4.718, -8.879], [-1.492, 4.69, -8.832], [0.008, 10.794, -8.787], [-0.004, 6.748, -8.134], [3.049, 6.75, -8.104], [-3.036, 6.75, -8.027], [-0.004, 4.859, -7.441], [3.051, 4.856, -7.423], [-3.035, 4.853, -7.402], [0.003, 2.95, -7.104], [1.526, 9.072, -7.078], [-1.516, 9.085, -7.07], [0.0, 8.079, -6.815], [3.045, 8.083, -6.796], [-3.034, 8.104, -6.77], [-1.51, 5.205, -6.259], [-0.001, 11.346, -6.249], [1.518, 5.201, -6.274], [3.041, 7.619, -5.021], [0.001, 7.62, -5.031], [-3.039, 7.622, -5.007], [-1.519, 4.751, -4.484], [0.0, 10.878, -4.484], [1.519, 4.751, -4.484], [-1.519, 9.885, -4.196], [0.0, 3.757, -4.196], [1.519, 9.885, -4.196], [-1.519, 7.976, -3.866], [0.0, 1.848, -3.866], [1.519, 7.976, -3.866], [-1.519, 6.085, -3.178], [0.0, 12.213, -3.178], [1.519, 6.085, -3.178], [3.038, 8.141, -2.462], [0.0, 8.141, -2.462], [-3.038, 8.141, -2.462], [3.038, 6.251, -1.775], [0.0, 6.251, -1.775], [-3.038, 6.251, -1.775], [3.038, 4.341, -1.445], [0.0, 4.341, -1.445], [-3.038, 4.341, -1.445], [-1.519, 3.348, -1.156], [0.0, 9.476, -1.156], [1.519, 3.348, -1.156], [-1.519, 6.604, -0.616], [0.0, 0.476, -0.616], [1.519, 6.604, -0.616], [-1.519, 2.88, 0.616], [0.0, 9.008, 0.616], [1.519, 2.88, 0.616], [-1.519, 6.136, 1.156], [0.0, 0.008, 1.156], [1.519, 6.136, 1.156], [3.038, 5.143, 1.445], [0.0, 5.143, 1.445], [-3.038, 5.143, 1.445], [-1.519, 9.361, 1.775], [0.0, 3.233, 1.775], [1.519, 9.361, 1.775], [-1.519, 7.471, 2.462], [0.0, 1.343, 2.462], [1.519, 7.471, 2.462], [-1.519, 3.399, 3.178], [0.0, 9.527, 3.178], [1.519, 3.399, 3.178], [3.038, 7.636, 3.866], [0.0, 7.636, 3.866], [-3.038, 7.636, 3.866], [3.038, 5.727, 4.196], [0.0, 5.727, 4.196], [-3.038, 5.727, 4.196], [-1.519, 4.734, 4.484], [0.0, 10.861, 4.484], [1.519, 4.734, 4.484], [-1.521, 7.993, 5.032], [-0.004, 1.866, 5.023], [1.519, 7.991, 5.008], [-1.525, 4.27, 6.25], [-0.018, 10.412, 6.26], [1.512, 4.287, 6.276], [1.509, 7.513, 6.772], [-0.013, 1.406, 6.799], [-1.526, 7.539, 6.819], [-0.01, 6.533, 7.072], [-3.051, 6.545, 7.08], [3.029, 6.54, 7.106], [-3.051, 4.635, 7.403], [-0.023, 4.634, 7.426], [3.032, 4.63, 7.443], [1.504, 8.867, 8.03], [-0.022, 2.739, 8.109], [-1.528, 8.869, 8.139], [-1.543, 4.825, 8.789], [-0.043, 10.927, 8.837], [1.513, 4.772, 8.884], [-1.626, 2.899, 9.45], [1.487, 2.889, 9.509], [0.029, 9.02, 9.544], [-3.048, 7.136, 9.815], [-0.025, 7.097, 9.802], [3.026, 7.099, 9.898], [-4.552, 6.138, 10.15], [-1.541, 6.096, 10.179], [1.491, 6.126, 10.196], [-0.1, 3.266, 10.629], [1.503, 9.358, 10.614], [-1.553, 9.253, 10.778], [-0.871, 3.116, 12.498], [-1.441, 5.748, 12.623], [0.536, 11.505, 12.64], [-1.34, 8.488, 12.642], [1.233, 5.892, 12.802], [1.247, 3.412, 13.945], [-3.453, 6.931, 14.849], [-1.154, 4.144, 15.088], [0.95, 10.688, 16.012], [3.45, 7.796, 15.838], [-0.634, 6.764, 15.801], [2.159, 4.048, 16.362], [-0.161, 4.738, 17.481], [-2.519, 7.742, 17.328], [-0.412, 2.182, 18.358], [-2.712, 5.232, 18.363], [4.137, 5.952, 19.433], [1.827, 8.912, 19.316], [-1.754, 8.324, 19.719], [0.551, 5.362, 19.831], [-1.766, 5.965, 20.79], [0.536, 2.914, 20.787], [-2.016, 3.408, 21.666], [-4.211, 6.533, 21.825], [3.021, 7.512, 23.346], [0.232, 10.229, 22.792], [1.448, 3.582, 23.131], [-1.05, 6.476, 23.304]]}}, {"contact_face": "(10-11)", "contact_strains_percent": [5.1, -4.4], "area_angstrom2": 55.9, "formula": "Ga48O72Pt15Te16", "electron_barrier_eV": 1.44, "hole_barrier_eV": 2.74, "interface_energy_J_per_m2": 1.66, "rough_electron_barriers_at_the_semiconductors_upper_and_lower_faces_from_the_field_in_its_middle_eV": [1.08, 1.81], "k_mesh": [4, 4, 1], "largest_force_eV_per_angstrom": 0.107, "relaxation_settled": true, "thickest_mixed_layer_angstrom": 0.0, "contact_atoms": 31, "contact_atoms_over_3.6_angstrom_from_the_semiconductors": 20, "structure_from_the_learned_potential": {"lattice_angstrom": [[4.557, 6.128, 0.0], [-4.557, 6.128, 0.0], [-2.059, 2.512, 36.474]], "species": ["Pt", "Pt", "Te", "Te", "Te", "Te", "Pt", "Pt", "O", "O", "O", "Ga", "O", "O", "Ga", "Ga", "Ga", "Ga", "O", "Ga", "O", "O", "O", "O", "O", "O", "Ga", "Ga", "Ga", "O", "O", "O", "Ga", "Ga", "Ga", "O", "O", "O", "O", "O", "O", "Ga", "Ga", "Ga", "O", "O", "O", "Ga", "Ga", "Ga", "O", "O", "O", "O", "O", "O", "Ga", "Ga", "Ga", "O", "O", "O", "Ga", "Ga", "Ga", "O", "O", "O", "O", "O", "O", "Ga", "Ga", "Ga", "O", "O", "O", "Ga", "Ga", "Ga", "O", "O", "O", "O", "O", "O", "Ga", "Ga", "Ga", "O", "O", "O", "Ga", "Ga", "Ga", "O", "O", "O", "O", "O", "O", "Ga", "Ga", "Ga", "O", "O", "O", "Ga", "Ga", "Ga", "O", "O", "O", "O", "O", "O", "Ga", "Ga", "Ga", "O", "O", "O", "Ga", "Ga", "Ga", "O", "O", "O", "Te", "Te", "Pt", "Te", "Te", "Pt", "Pt", "Pt", "Pt", "Te", "Te", "Te", "Te", "Pt", "Pt", "Pt", "Pt", "Te", "Te", "Te", "Te", "Pt", "Pt"], "cartesian_positions_angstrom": [[-2.599, 5.38, -14.666], [-0.443, 2.18, -14.522], [-2.769, 7.642, -13.417], [-0.514, 4.498, -13.231], [-1.055, 10.535, -13.299], [1.74, 8.095, -13.188], [-3.027, 4.295, -11.962], [1.546, 5.358, -11.929], [-3.046, 6.105, -10.788], [0.116, 6.224, -10.619], [2.92, 6.201, -10.595], [1.524, 3.478, -10.219], [-1.51, 8.527, -10.159], [0.001, 2.397, -10.165], [0.087, 9.48, -10.144], [-1.591, 3.345, -10.131], [-1.52, 6.541, -9.642], [0.005, 0.413, -9.633], [1.524, 8.443, -9.622], [1.513, 6.58, -9.318], [-0.009, 10.801, -8.818], [-1.509, 4.68, -8.825], [1.514, 4.63, -8.746], [-3.038, 6.777, -8.226], [3.08, 6.738, -8.077], [-0.043, 6.739, -8.078], [-3.04, 4.853, -7.435], [3.051, 4.837, -7.398], [-0.015, 4.836, -7.396], [-1.514, 9.047, -7.155], [-0.008, 2.917, -7.156], [1.519, 9.078, -7.031], [-3.039, 8.06, -6.841], [3.038, 8.072, -6.776], [-0.002, 8.075, -6.777], [-1.535, 5.22, -6.265], [0.013, 11.35, -6.264], [1.518, 5.216, -6.255], [3.042, 7.6, -5.014], [-0.004, 7.601, -5.015], [-3.039, 7.625, -5.053], [-1.519, 4.751, -4.484], [0.0, 10.878, -4.484], [1.519, 4.751, -4.484], [-1.519, 9.885, -4.196], [0.0, 3.757, -4.196], [1.519, 9.885, -4.196], [-1.519, 7.976, -3.866], [0.0, 1.848, -3.866], [1.519, 7.976, -3.866], [-1.519, 6.085, -3.178], [0.0, 12.213, -3.178], [1.519, 6.085, -3.178], [3.038, 8.141, -2.462], [0.0, 8.141, -2.462], [-3.038, 8.141, -2.462], [3.038, 6.251, -1.775], [0.0, 6.251, -1.775], [-3.038, 6.251, -1.775], [3.038, 4.341, -1.445], [0.0, 4.341, -1.445], [-3.038, 4.341, -1.445], [-1.519, 3.348, -1.156], [0.0, 9.476, -1.156], [1.519, 3.348, -1.156], [-1.519, 6.604, -0.616], [0.0, 0.476, -0.616], [1.519, 6.604, -0.616], [-1.519, 2.88, 0.616], [0.0, 9.008, 0.616], [1.519, 2.88, 0.616], [-1.519, 6.136, 1.156], [0.0, 0.008, 1.156], [1.519, 6.136, 1.156], [3.038, 5.143, 1.445], [0.0, 5.143, 1.445], [-3.038, 5.143, 1.445], [-1.519, 9.361, 1.775], [0.0, 3.233, 1.775], [1.519, 9.361, 1.775], [-1.519, 7.471, 2.462], [0.0, 1.343, 2.462], [1.519, 7.471, 2.462], [-1.519, 3.399, 3.178], [0.0, 9.527, 3.178], [1.519, 3.399, 3.178], [3.038, 7.636, 3.866], [0.0, 7.636, 3.866], [-3.038, 7.636, 3.866], [3.038, 5.727, 4.196], [0.0, 5.727, 4.196], [-3.038, 5.727, 4.196], [-1.519, 4.734, 4.484], [0.0, 10.861, 4.484], [1.519, 4.734, 4.484], [-1.518, 8.003, 5.051], [-0.002, 1.888, 5.013], [1.522, 7.998, 5.042], [-1.522, 4.266, 6.26], [-0.005, 10.4, 6.279], [1.524, 4.284, 6.277], [0.002, 1.402, 6.758], [1.527, 7.526, 6.804], [-1.519, 7.54, 6.824], [-3.044, 6.54, 7.09], [0.006, 6.546, 7.138], [3.05, 6.539, 7.138], [-3.033, 4.636, 7.398], [-0.004, 4.633, 7.399], [3.034, 4.619, 7.426], [-0.008, 2.742, 8.045], [1.513, 8.868, 8.129], [-1.518, 8.866, 8.171], [-1.537, 4.833, 8.799], [-0.012, 10.893, 8.874], [1.56, 4.778, 8.882], [-1.463, 2.918, 9.421], [0.01, 9.0, 9.526], [1.479, 2.919, 9.59], [-3.039, 7.13, 9.774], [2.944, 7.123, 9.881], [-0.026, 7.111, 9.892], [4.512, 6.205, 10.014], [-1.555, 6.089, 10.185], [1.462, 6.084, 10.203], [-0.041, 3.257, 10.618], [1.595, 9.398, 10.687], [-1.449, 9.263, 10.849], [-2.005, 3.178, 12.46], [-4.4, 6.232, 12.6], [-1.802, 5.756, 12.608], [0.917, 5.501, 12.764], [-1.307, 8.501, 12.765], [1.026, 7.874, 13.948], [3.32, 4.642, 14.127], [1.352, 10.374, 14.931], [3.54, 7.22, 14.998], [-3.223, 6.639, 15.992], [-0.972, 3.493, 15.963], [2.54, 4.052, 16.511], [0.284, 7.162, 16.387], [2.628, 6.539, 17.404], [0.379, 9.6, 17.393], [-1.732, 2.938, 18.416], [-3.989, 6.0, 18.389], [-1.718, 5.309, 19.525], [0.586, 2.277, 19.406], [-0.323, 8.989, 19.836], [1.9, 5.911, 19.798], [-0.362, 11.426, 20.802], [1.937, 8.289, 20.897]]}, "structure_relaxed_in_r2scan": {"lattice_angstrom": [[4.557, 6.128, 0.0], [-4.557, 6.128, 0.0], [-2.112, 2.474, 36.414]], "species": ["Pt", "Pt", "Te", "Te", "Te", "Te", "Pt", "Pt", "O", "O", "O", "Ga", "O", "O", "Ga", "Ga", "Ga", "Ga", "O", "Ga", "O", "O", "O", "O", "O", "O", "Ga", "Ga", "Ga", "O", "O", "O", "Ga", "Ga", "Ga", "O", "O", "O", "O", "O", "O", "Ga", "Ga", "Ga", "O", "O", "O", "Ga", "Ga", "Ga", "O", "O", "O", "O", "O", "O", "Ga", "Ga", "Ga", "O", "O", "O", "Ga", "Ga", "Ga", "O", "O", "O", "O", "O", "O", "Ga", "Ga", "Ga", "O", "O", "O", "Ga", "Ga", "Ga", "O", "O", "O", "O", "O", "O", "Ga", "Ga", "Ga", "O", "O", "O", "Ga", "Ga", "Ga", "O", "O", "O", "O", "O", "O", "Ga", "Ga", "Ga", "O", "O", "O", "Ga", "Ga", "Ga", "O", "O", "O", "O", "O", "O", "Ga", "Ga", "Ga", "O", "O", "O", "Ga", "Ga", "Ga", "O", "O", "O", "Te", "Te", "Pt", "Te", "Te", "Pt", "Pt", "Pt", "Pt", "Te", "Te", "Te", "Te", "Pt", "Pt", "Pt", "Pt", "Te", "Te", "Te", "Te", "Pt", "Pt"], "cartesian_positions_angstrom": [[-2.619, 5.378, -14.672], [-0.46, 2.218, -14.52], [-2.801, 7.658, -13.478], [-0.504, 4.553, -13.287], [-1.046, 10.566, -13.285], [1.764, 8.127, -13.189], [-3.009, 4.308, -11.969], [1.538, 5.344, -11.91], [-3.04, 6.132, -10.768], [0.114, 6.247, -10.614], [2.912, 6.219, -10.599], [1.52, 3.464, -10.208], [-1.512, 8.53, -10.122], [-0.003, 2.393, -10.122], [0.086, 9.478, -10.154], [-1.593, 3.346, -10.134], [-1.52, 6.542, -9.653], [0.004, 0.409, -9.653], [1.521, 8.457, -9.6], [1.509, 6.595, -9.319], [-0.012, 10.805, -8.819], [-1.503, 4.679, -8.815], [1.514, 4.635, -8.738], [-3.037, 6.776, -8.202], [3.071, 6.744, -8.068], [-0.035, 6.744, -8.061], [-3.039, 4.871, -7.446], [3.05, 4.848, -7.408], [-0.013, 4.848, -7.402], [-1.516, 9.06, -7.122], [-0.005, 2.93, -7.121], [1.52, 9.097, -7.006], [-3.038, 8.064, -6.841], [3.036, 8.085, -6.781], [0.002, 8.089, -6.78], [-1.532, 5.222, -6.256], [0.011, 11.349, -6.257], [1.52, 5.218, -6.245], [3.041, 7.616, -5.008], [-0.003, 7.617, -5.008], [-3.038, 7.636, -5.041], [-1.519, 4.751, -4.484], [0.0, 10.878, -4.484], [1.519, 4.751, -4.484], [-1.519, 9.885, -4.196], [0.0, 3.757, -4.196], [1.519, 9.885, -4.196], [-1.519, 7.976, -3.866], [0.0, 1.848, -3.866], [1.519, 7.976, -3.866], [-1.519, 6.085, -3.178], [0.0, 12.213, -3.178], [1.519, 6.085, -3.178], [3.038, 8.141, -2.462], [0.0, 8.141, -2.462], [-3.038, 8.141, -2.462], [3.038, 6.251, -1.775], [0.0, 6.251, -1.775], [-3.038, 6.251, -1.775], [3.038, 4.341, -1.445], [0.0, 4.341, -1.445], [-3.038, 4.341, -1.445], [-1.519, 3.348, -1.156], [0.0, 9.476, -1.156], [1.519, 3.348, -1.156], [-1.519, 6.604, -0.616], [0.0, 0.476, -0.616], [1.519, 6.604, -0.616], [-1.519, 2.88, 0.616], [0.0, 9.008, 0.616], [1.519, 2.88, 0.616], [-1.519, 6.136, 1.156], [0.0, 0.008, 1.156], [1.519, 6.136, 1.156], [3.038, 5.143, 1.445], [0.0, 5.143, 1.445], [-3.038, 5.143, 1.445], [-1.519, 9.361, 1.775], [0.0, 3.233, 1.775], [1.519, 9.361, 1.775], [-1.519, 7.471, 2.462], [0.0, 1.343, 2.462], [1.519, 7.471, 2.462], [-1.519, 3.399, 3.178], [0.0, 9.527, 3.178], [1.519, 3.399, 3.178], [3.038, 7.636, 3.866], [0.0, 7.636, 3.866], [-3.038, 7.636, 3.866], [3.038, 5.727, 4.196], [0.0, 5.727, 4.196], [-3.038, 5.727, 4.196], [-1.519, 4.734, 4.484], [0.0, 10.861, 4.484], [1.519, 4.734, 4.484], [-1.516, 7.987, 5.041], [0.001, 1.869, 5.002], [1.524, 7.984, 5.033], [-1.512, 4.268, 6.251], [0.008, 10.399, 6.269], [1.537, 4.277, 6.263], [0.012, 1.386, 6.759], [1.538, 7.518, 6.809], [-1.509, 7.527, 6.828], [-3.032, 6.524, 7.062], [0.017, 6.532, 7.098], [3.058, 6.523, 7.099], [-3.016, 4.624, 7.414], [0.014, 4.621, 7.408], [3.048, 4.609, 7.433], [0.007, 2.733, 8.02], [1.536, 8.862, 8.117], [-1.494, 8.859, 8.156], [-1.504, 4.817, 8.8], [0.017, 10.885, 8.86], [1.581, 4.773, 8.854], [-1.414, 2.901, 9.434], [0.052, 8.993, 9.528], [1.527, 2.898, 9.578], [-3.002, 7.109, 9.749], [2.979, 7.107, 9.837], [0.004, 7.109, 9.846], [4.548, 6.187, 10.04], [-1.516, 6.09, 10.196], [1.49, 6.082, 10.195], [0.022, 3.21, 10.598], [1.638, 9.367, 10.682], [-1.406, 9.239, 10.83], [-2.04, 3.121, 12.491], [-4.383, 6.252, 12.61], [-1.791, 5.728, 12.62], [0.894, 5.478, 12.716], [-1.392, 8.547, 12.766], [0.923, 7.866, 13.919], [3.265, 4.702, 14.089], [1.253, 10.384, 14.918], [3.456, 7.267, 14.969], [-3.282, 6.658, 15.945], [-1.071, 3.534, 15.948], [2.453, 4.088, 16.469], [0.199, 7.2, 16.358], [2.525, 6.564, 17.375], [0.281, 9.608, 17.374], [-1.818, 2.952, 18.392], [-4.073, 6.019, 18.337], [-1.836, 5.317, 19.465], [0.492, 2.284, 19.349], [-0.402, 8.987, 19.788], [1.82, 5.915, 19.758], [-0.454, 11.424, 20.754], [1.839, 8.28, 20.878]]}}], "notes_on_the_results": {"notes": ["the search could add or remove atoms at the chemical potentials given, as if from a reservoir, and the interface energy includes what that gained; had the two crystals been their only source, with pure elements left over, the same cells would give 1.74 J/m², or less if those elements reacted in turn", "the valence edge is the highest level on the k-mesh, without spin–orbit coupling, so the gap and the hole barrier may be a little over this method's converged values"]}, "run_times": ["structure search with the learned potential PET-MAD, 2 runs (151 to 156 atoms): 521 to 848 s each on 16 vCPUs (AMD EPYC, Intel Xeon).", "r²SCAN relaxation, 2 runs (151 to 156 atoms): 235 to 246 s each on 16 vCPUs (Intel Xeon).", "r²SCAN single point (156 atoms): 955 s on 16 vCPUs (Intel Xeon).", "r²SCAN single point (151 atoms): 233 s on 16 vCPUs (Intel Xeon)."]}